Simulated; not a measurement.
{"formula": "ZrNi2ZnAl4", "space_group": "I4/mmm", "property": "optical response and colour of a metal", "method": {"name": "r²SCAN", "program": "dft", "known_error": "In our tests on 21 metals, its reflectance near 633 nm missed the measured one by 4 percentage points in the median, but by 19 to 28 in copper, TiN and AuAl₂, and in an earlier test by 38 in VN."}, "notes": ["The spectrum is that of independent particles, without local fields or spin–orbit coupling. The free electrons' damping isn't calculated, but taken as 0.1 eV. The transitions between bands are smeared by 0.1 eV, and their lifetimes, which would smooth peaks and dips, are left out.", "A reflectance is a flat surface's at normal incidence, and the colour is that of its mirror reflection in daylight. They and ε are means over polarisations. The film is free-standing and has that mean ε, and the sunlight is AM1.5G. The sphere is far smaller than the wavelength, and a value for a range is a mean over photon energy. The dip is the lowest clear local minimum from 390 to 750 nm, and its place is only rough.", "The lowest plasmon is taken as the first energy at which ε₁ rises through zero with an ε₂ under 2, or under 5 if that zero is sharp. The strongest peak of energy loss can lie far higher. Over 8 eV ε₁ often grazes zero, so the plasmon can be many eV wide, and another zero could have counted. Its energy hasn't been tested against measurement."], "values": {"unscreened_plasma_energy_of_free_electrons_eV": 4.38, "least_unscreened_plasma_energy_over_polarisations_eV": 3.37, "polarisation_of_plasmon_and_onset": "across c", "lowest_plasmon_eV": 16.86, "interband_onset_eV": null, "reflectance_percent": {"450 nm": 46, "550 nm": 45, "633 nm": 44, "650 nm": 44}, "permittivity_at_633_nm": {"ε1": 5.8, "ε2": 15}, "dip_in_reflectance": {"wavelength_nm": 490, "reflectance_percent": 42}, "interband_ε2": {"0.5 eV": 44, "0.75 eV": 40, "1 eV": 24, "1.25 eV": 20, "1.5 eV": 16, "2 eV": 15, "3 eV": 17, "5 eV": 12}, "colour_CIELAB": {"L*": 73, "a*": 1, "b*": 0, "C*": 1}, "sunlight_absorbed_by_an_opaque_piece_percent": 47, "daylight_through_a_10_nm_film_percent": 29, "width_of_hyperbolic_range_eV": 0.0, "absorption_of_a_small_sphere_in_water_um2_per_um3": {"400 to 700 nm": 12, "700 to 1350 nm": 7.2}, "mean_interband_ε2_from_800_to_2500_nm": 28}, "structure": {"cell": {"a": 3.989, "c": 14.46}, "sites": [["Zr", "2a", 0, 0, 0], ["Ni", "4e", 0, 0, 0.2381], ["Zn", "2b", 0, 0, 0.5], ["Al", "8g", 0, 0.5, 0.1468]], "relaxed_in": "r²SCAN", "starting_structure": "a calculated one, made by putting other elements into a structure from the Materials Project or the Crystallography Open Database and relaxing it with the learned potential PET-OMat"}, "ground_state": {"method": "r²SCAN", "program": "dft", "energy_above_hull_meV_per_atom": 35, "magnetic_order": "none"}, "notes_on_the_results": {"notes": ["The free electrons' plasma energy is 4.38 eV (4.8 across c and 3.4 along c). The plasmon is given for light polarised across c, where the crystal conducts best. That polarisation's ε₁ first rises through zero at 1.71 eV, but with an ε₂ of 13 that is too damped to count as a plasmon. The lowest zero that is sharp, or has little loss, is the plasmon at 16.86 eV.", "Up to 8 eV, the mean ε₂ of the transitions between bands has a local peak of 18 at 3.3 eV. For light polarised across c, the ε₂ of the transitions between bands is already over 1 at 0.3 eV, the lowest energy that is looked at, so no onset is given. A clear window, in which it stays under 1 just above the plasmon, is looked for only where the plasmon lies under 5 eV.", "At 633 nm, depending on the polarisation, it reflects 42% across c and 48% along c, a contrast of 6 points.", "The absorption of a small sphere of it in water has no strong, clear peak between 0.5 and 5 eV, but rises to 46 μm² per μm³ by 5 eV. The sphere's plasmon needs ε₁ near −3.5 and a small ε₂.", "From 3.38 eV to 4.42 eV, ε₁ is negative for one polarisation and positive for another, and that is the widest of several such stretches. But to count as hyperbolic it has to be larger in size than ε₂ in both, and no such range is 0.05 eV wide. Within that stretch it comes nearest at 4.16 eV, where ε is 2.8 + 14i across c and −5.3 + 15i along c."]}, "run_times": {"this_property": ["r²SCAN single point with independent-particle optics (8 atoms, 512 k-points, 89 bands, k·p interpolation between the k-points): 37 s on 4 vCPUs (AMD EPYC)."]}}